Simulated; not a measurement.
{"formula": "Cu3PSe2S2", "space_group": "Pmn2_1", "property": "surface energy and band edges", "of": {"face": "(1 0 0)", "terminations": ["S, with 2 Cu at 0.11 Å beneath it as cut", "CuPSe2, with S at 1.73 Å beneath it as cut"]}, "method": {"name": "r²SCAN on a slab, with HSE06 for the band edges that are marked so", "program": "dft", "known_error": "In our tests on ten faces, ionisation energies were on average 0.4 eV off in HSE06 and 0.8 in r²SCAN, and up to 1.1 and 1.7 too low (MgO), and seven faces' affinities 0.3 and 0.4 eV off on average, and up to 0.9 and 1.2; the surface energy is untested."}, "notes": ["The band edges given are the crystal's own.", "Broken P–S bonds may be left dangling, and a face that rebonds can have a far lower energy and other band edges.", "The surface stress is rough: in our test on one face of a metal, it went from 0.8 to 1.9 N/m with the mesh and the thickness.", "The cut breaks 4.9 Cu–Se (2.39 to 2.42 Å), 2.5 Cu–S (2.32 Å) and 2.5 P–S (2.12 Å) bonds per nm², for the two new faces together.", "The slab's two sides differ, so its energy and stress are their means, and any pair of numbers is in the order of the terminations.", "The slab is bare and stoichiometric. A learned potential (PET-OMat) chose its cut and starting positions, from which r²SCAN relaxed it, with its middle held. A reconstruction may have been missed.", "The remaining notes are on the crystal's structure and ground state.", "r²SCAN puts Cu's and Ag's filled d levels too high, so such a compound's gap is typically 0.6 to 1.1 eV too narrow, and can close."], "caution": "Some of these results are doubtful; see the notes after them.", "structure": {"cell": {"a": 7.371, "b": 6.509, "c": 6.238}, "sites": [["Cu", "2a", 0, 0.1721, 0], ["Cu", "4b", 0.2476, 0.3406, 0.4621], ["P", "2a", 0, 0.8188, 0.492], ["Se", "2a", 0, 0.1435, 0.6127], ["Se", "2a", 0, 0.8241, 0.1311], ["S", "4b", 0.2348, 0.6623, 0.6016]], "relaxed_in": "r²SCAN", "starting_structure": "a calculated one from the Materials Project", "slab": {"atoms": 48, "thickness_A": 22.1, "surface_cell": {"a": 6.24, "b": 6.51, "gamma": 90.0}}}, "values": {"mean_surface_energy_J_per_m2": 0.34, "ionisation_energy_eV": [5.8, 5.59], "electron_affinity_eV": [4.99, 4.79], "ionisation_energy_hse06_eV": [6.33, 5.98], "electron_affinity_hse06_eV": [4.75, 4.4], "work_function_eV": [5.77, 5.57], "mean_tensile_surface_stress_averaged_over_directions_N_per_m": 0.6, "outer_atoms_move_out_from_slab_middle_A": [{"S": 0.18}, {"Cu": -0.6, "P": 0.04, "Se": {"least": 0.11, "greatest": 0.25}}]}, "ground_state": {"method": "r²SCAN", "program": "dft", "energy_above_hull_meV_per_atom": 19, "magnetic_order": "none"}, "notes_on_the_results": {"notes": ["The slab has no gap, because its faces have states of their own or charge passes between them. Moments or a larger reconstruction could open a gap and lower the energy.", "HSE06 was run on a mesh that is coarse for a slab with no gap, so its band edges are less sure.", "Another cut of this face gives 0.42 J/m²."]}, "run_times": {"this_property": ["The learned potential PET-OMat, first guess at the structure, which DFT may not use (16 atoms): 7 s on 4 vCPUs (AMD EPYC).", "The learned potential PET-OMat, screening and relaxations of candidate slabs, 3 runs (at most 128 atoms): from 42 s (1 face) to 6.1 min (14 faces) on 16 vCPUs, summing to 8.8 min.", "r²SCAN relaxation in a fixed cell, 9 runs (cell with vacuum): from 27 s (32 atoms, 12 k-points, 6 steps) to 2.5 min (48 atoms, 36 k-points, 7 steps) on 16 vCPUs (AMD EPYC), summing to 10 min.", "r²SCAN single point, 16 runs: from 18 s (48 atoms, 6 k-points, cell with vacuum) to 6.5 min (96 atoms, 45 k-points, cell with vacuum) on 16 vCPUs (AMD EPYC), summing to 22 min.", "r²SCAN single point, 6 runs: from 29 s (16 atoms, 5×5×5 k-mesh) to 65 s (32 atoms, 20 k-points, cell with vacuum) on 4 vCPUs (AMD EPYC), summing to 3.9 min.", "r²SCAN single point with band energies, 3 runs (cell with vacuum): from 52 s (48 atoms, 20 k-points, bands at 16 k-points) to 2.3 min (80 atoms, 15 k-points, bands at 14 k-points) on 16 vCPUs (AMD EPYC), summing to 4.7 min.", "r²SCAN single point with band energies, 2 runs (16 atoms, bands at 1 k-point): 20 s (54 k-points) and 22 s (64 k-points) on 4 vCPUs (AMD EPYC).", "HSE06 single point with band energies (16 atoms, 54 k-points, bands at 3 k-points): 57 s on 16 vCPUs (AMD EPYC).", "HSE06 single point, 4 runs (cell with vacuum): from 79 s (32 atoms, 9 k-points) to 3.7 min (32 atoms, 16 k-points) on 16 vCPUs (AMD EPYC), summing to 8.8 min.", "Together these used 15 vCPU-hours.", "These runs were for 5 cuts of its faces together."]}}